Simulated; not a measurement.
{"film": "amorphous In–Zn oxide (In:Zn = 1:2)", "defect": "an oxygen vacancy", "series": "Oxygen vacancies in amorphous In–Zn oxide (In:Zn = 1:2), from site to site", "method": "Plane-wave PAW DFT in our DFT code, at the one k-point (¼, ¼, ¼) and at the film's own fixed lattice. r²SCAN found the structures, with the middle of a smooth cutoff at 330 eV in the searches and then at 540 eV. HSE06, DD-PBE0 and HISS are single points at those structures, at 510 eV. DD-PBE0 has 1/ε∞ = 0.249 of exact exchange, by the film's calculated ε∞, and HISS is a double range-separated hybrid. An even number of electrons was relaxed without spin, and then tested for a lower magnetic state in r²SCAN, but in the hybrids only at saddles with a narrow gap. \"HSE06, relaxed\" is no single point, but has each structure converged again in HSE06. At each charge DFT relaxed starting structures about the site, and for a full shell that stayed there a learned potential proposed more. The lowest form at the site was taken, which needn't be the lowest in the cell. Where hops were searched, it then settled, step by step, into any lower minimum that it reaches with its electrons kept, either over less than 0.2 eV or, if that minimum is no hop away, by a way no higher than its lowest hop. Values are for the settled form unless they say otherwise. A vacancy lies at that O site of the perfect film which is left over when all O are matched to those by the least movement, so it can move while trapped electrons stay on some of the same metals. An ionised one often settles at another site, and its main level then includes that move. Annealing, which wasn't done, would let an ionised one find lower sites and the glass close up further about it, and so raise its levels. A formation energy has the Fermi level at the conduction edge, counts O from ½O₂ and H from ½H₂ at rest, and has Kumagai and Oba's correction for a charge's images. A level (q/q′) is the Fermi level at which those charges tie. Levels are counted from the same method's conduction edge in the perfect cell, with its atoms at rest, so a negative one is in the gap and a positive one in the band. That edge is at Γ, from a 2×2×2 mesh. Electrons that spread over more than a quarter of the atoms are the band's, and give no value. Atoms' shares and charges, lengths and harmonic wavenumbers are r²SCAN's. A free energy adds the ideal gas and three modes for each atom that comes or goes, and no other change in the film's vibrations or edges. To see whether the glass itself had relaxed, each full shell's form was undone, with any missing O put back in the best of up to 25 holes. A form one hop away wasn't, and may include such a gain. It's the end of one of the lowest few hops, and others may end lower. In, Ga and Zn count as bonded to O within 2.65, 2.35 and 2.5 Å, and to H within 2.45, 2.2 and 2.25. A bond to O is broken or made if it passes that by 0.15 Å on both sides. Coordinates are in Å from the O, the vacant site, the H or the middle of two H.", "film's_making": "The film is modelled by 7 cubic, periodic and stoichiometric cells of 156 atoms, with no surface and no hydrogen of their own. A learned potential cooled each from a melt, at 10 K/ps from 1,900 to 700 K, at no pressure. 1 more of this film's cells was dropped for beginning to crystallise. r²SCAN relaxed the cells to zero pressure, though a cube keeps a shear stress of about 1 GPa, and aged them: it put a vacancy (neutral, and +2) or a proton at each O, or a hydride beside each metal atom, relaxed, undid that and relaxed again, and kept any form that was over 0.04 eV lower with no O–O or metal–metal bond. A wider search can still find lower ones. A sputtered or ALD film isn't made so, and its structure may differ.", "known_errors": "At 34 sites r²SCAN's search was repeated with twice the effort and another seed. Of their 60 forms, 49 kept their energy within 0.05 eV. Seven came out lower, by up to 0.4 eV (about 30% of r²SCAN's gap), and four higher, by up to 0.75. Forms in five compositions were relaxed again in cells eight times as large, in r²SCAN at the lower cutoff and with no new search. Some bare vacancies then gave their electrons to the band, and fell by 0.4 to 1.5 eV (30% of r²SCAN's gap or more), so the small cell can hold forms that a film wouldn't. They were all three neutral ones whose filled level lay within 0.3 eV of the conduction edge, three of 13 from there to 0.7, and seven of nine at +1 within 0.6, but none of 13 deeper forms. With electrons kept at the defect, 39 levels moved by 0.05 eV (root mean square; 4% of that gap), and 81 formation energies by 0.06, but 20 others, in which more than five atoms move over 0.5 Å, by 0.18 (15%). At the same structures, 16 r²SCAN levels differed in VASP by 0.04 eV, and 40 formation energies by 0.07 (root mean squares; 3 and 5% of the gap). From each method's conduction edge, 29 levels lay on average 0.57 eV higher in r²SCAN than in the RPA with G₀W₀'s edge, and 0.40 higher in HSE06 (19 and 14% of G₀W₀'s gap). DD-PBE0's and HISS's differed from the RPA's by 2 and 5% of it (root mean squares), though their gaps are 17% wider. Where the ionised vacancy barely stays at its site, how far it settles depends on the search. ", "lab_check": "We found no measured thermodynamic level or formation energy of this defect in an amorphous film, so those and their trends with composition are unchecked. In crystalline ZnO, each method makes the vacancy deep, with no stable +1 charge, as is observed. Its filled level's depth there was 32% (1.0 eV) less than its absorption peak's energy in HSE06, which misses our bar of 0.8 eV, and 9 to 11% less in DD-PBE0 and HISS. With no bar set, 53 neutral vacancies' filled levels in amorphous InGaZnO₄ were compared with the mean optical depths of states in two sorts of transistor, which were put down to vacancies only by comparison with DFT. On average HSE06's were 17 and 31% too shallow, DD-PBE0's 36 and 13% too deep, and HISS's within 15%. HSE06's gap of amorphous InGaZnO₄ is 21% under measured ones, and DD-PBE0's and HISS's are 8 to 9% over.", "cell": {"atoms": "In24 Zn48 O84", "side_Å": 12.46, "film's_density_g/cm³": 6.17}, "site": "cell 1, site 143 (In2Zn2), an O that was chosen at random, apart from its cell's others", "that_O_in_the_perfect_film": {"its_metals_(and_how_many_O_each_has)": "Zn at 1.99 Å (4 O), Zn at 1.99 Å (5 O), In at 2.11 Å (5 O), In at 2.23 Å (6 O)", "Bader_charge_e": -1.28, "electron's_potential_energy_over_the_mean_at_O_eV": 0.17, "atoms_within_3.5_Å_xyz": "O 0.00 0.00 0.00; Zn -0.77 -0.09 -1.83; Zn -0.01 1.72 1.01; In -1.03 -1.80 0.40; In 2.09 -0.49 0.59; O 2.05 1.58 0.86; O -0.89 -2.05 -1.82; O -1.37 -1.08 2.36; O 1.54 -2.53 0.28; O 0.11 1.41 -2.68; O -2.07 1.77 1.46; O 2.70 -0.75 -1.68; O -3.13 -1.25 0.43; Zn 0.02 -0.18 3.45; O -0.13 3.47 0.19; O 1.73 -0.98 2.87"}, "cell's_gap_eV": {"r²SCAN": 0.96, "HSE06": 2.05, "DD-PBE0": 2.73, "HISS": 2.94, "HSE06, relaxed": 2.13}, "calculated_static_permittivity_in_the_correction": 14.1, "charges": [{"charge": "+2", "starting_structures": "29, of which 4 went to another place or bonding", "film's_change": {"furthest_move": "In by 1.08 Å", "move_over_0.5_Å": "1 In and 2 Zn", "bonds_broken": "1 In–O and 4 Zn–O", "bonds_made": "2 In–O and 2 Zn–O"}, "atoms_within_3.5_Å_xyz": "In -1.01 -1.97 0.26; Zn 0.18 1.94 1.13; Zn -0.92 0.04 -2.25; O 1.97 1.34 0.72; In 2.38 -0.69 0.64; O -0.58 -1.76 -1.84; O 1.22 -2.35 0.16; O -1.20 -1.11 2.19; O -1.81 1.70 1.36; O 0.15 1.52 -2.56; O 2.67 -0.67 -1.61; O -3.02 -1.25 0.33; Zn -2.82 0.04 1.81; Zn 0.13 -0.19 3.36", "formation_energy_eV": {"r²SCAN": 2.87, "HSE06": 3.24, "DD-PBE0": 3.85, "HISS": 4.45, "HSE06, relaxed": 3.28}, "of_which_the_images'_correction_in_r²SCAN_eV": 0.43, "a_lower_form_one_hop_away": {"hop": "the vacancy moves", "barrier_in_r²SCAN_eV": 0.25, "formation_energy_eV": {"r²SCAN": 2.19, "HSE06": 2.44, "DD-PBE0": 3.05, "HISS": 3.58, "HSE06, relaxed": 2.48}}}, {"charge": "+1", "starting_structures": "3, of which 3 gave electrons to the conduction band", "no_form": "r²SCAN found none here, and the hybrids weren't tried."}, {"charge": "0", "starting_structures": "33, of which 7 gave electrons to the conduction band", "trapped_electrons": {"of_the_highest_filled_level": "Zn with 3 O has 11% (and gains 0.30 e), In with 5 O has 10% (and gains 0.44 e), Zn with 4 O has 5% (and gains 0.11 e)", "closest_of_those_metals": "Zn–In at 2.67 Å, against 2.83 in the perfect film"}, "film's_change": {"furthest_move": "O by 0.24 Å"}, "atoms_within_3.5_Å_xyz": "In -0.93 -1.70 0.33; Zn -0.88 -0.06 -1.77; Zn 0.04 1.81 1.06; In 2.21 -0.59 0.64; O 1.95 1.46 0.69; O -1.31 -1.04 2.32; O 1.46 -2.49 0.24; O -0.82 -2.01 -1.93; O 0.10 1.37 -2.59; O -1.95 1.74 1.42; O 2.71 -0.78 -1.66; O -3.11 -1.24 0.42; Zn 0.06 -0.16 3.44; Zn -2.93 0.04 1.88", "trapped_electrons'_Kohn–Sham_level_eV": {"r²SCAN": 0.17, "HSE06": -0.14, "DD-PBE0": -0.72, "HISS": -0.34, "HSE06, relaxed": -0.8}, "formation_energy_eV": {"r²SCAN": 3.77, "HSE06": 3.66, "DD-PBE0": 3.71, "HISS": 4.3, "HSE06, relaxed": 3.58}}], "level_(+2/0)_from_the_conduction_edge_eV": {"r²SCAN": 0.45, "HSE06": 0.21, "DD-PBE0": -0.07, "HISS": -0.07, "HSE06, relaxed": 0.15}, "that_level_with_the_lower_forms_one_hop_away_eV": {"r²SCAN": 0.79, "HSE06": 0.61, "DD-PBE0": 0.33, "HISS": 0.36, "HSE06, relaxed": 0.55}, "stable_charge_at_the_conduction_edge,_before_any_hop": {"r²SCAN": "+2", "HSE06": "+2", "DD-PBE0": "0", "HISS": "0", "HSE06, relaxed": "+2"}, "those_methods_agree_on_it": false, "notes": ["At charge +2, the film doesn't go back once the defect is undone, but in r²SCAN stays 0.19 eV over where it began.", "At charge 0, in r²SCAN and HSE06, the highest filled level lies over the conduction edge or within 0.3 eV of it, so in a larger cell the band may take its electrons.", "At charge 0, r²SCAN's search found a way under 0.2 eV high on which it gives electrons to the conduction band.", "In DD-PBE0 and HISS, the other charge is the stable one after that hop."], "note_on_the_runs": "A run of rough relaxations has up to four, with the time of all and the steps of the longest.", "run_times": ["rough r²SCAN relaxations of a search, in our DFT code, 29 runs (155 to 156 atoms): 35 to 418 s each on 8 vCPUs (AMD EPYC).", "relaxations with a learned potential, and not DFT, 2 runs (155 atoms): 6 to 7 s each on one shared H100.", "r²SCAN relaxation and single point, in our DFT code, 3 runs (155 to 156 atoms): 137 to 169 s each on 8 vCPUs (AMD EPYC).", "single points in HSE06, DD-PBE0, HISS, with the search for lower states, in our DFT code, 3 runs (155 to 156 atoms): 33 to 81 s each on one H200.", "HSE06 relaxation and single point, in our DFT code, 3 runs (155 to 156 atoms): 20 to 28 s each on one H200.", "the molecule O₂ in each method, in our DFT code (2 atoms): 65 s on one H200.", "r²SCAN force constants by finite differences, in our DFT code (156 atoms): 175 s on 8 vCPUs (AMD EPYC).", "rough r²SCAN relaxations of a search, in our DFT code (156 atoms): 11 s on one H200.", "r²SCAN relaxation and single point, in our DFT code (156 atoms): 20 s on one H200.", "single points in r²SCAN, HSE06, DD-PBE0, HISS, with the search for lower states, in our DFT code (156 atoms): 101 s on one H200.", "single points in HSE06, with the search for lower states, in our DFT code (156 atoms): 31 s on one H200."]}